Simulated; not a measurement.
{"formula": "V2FePt3", "space_group": "Cmmm", "property": "surface energy and work function", "of": {"face": "(0 1 0)", "termination": "VPt, with FePt at 1.91 Å beneath it as cut"}, "method": {"name": "r²SCAN on a slab", "program": "dft", "known_error": "In our r²SCAN tests on four faces of Fe and Ni, work functions were 0.25 to 1.0 eV too low, and Fe's mean surface energy matched measurement; other magnets' are untested."}, "notes": ["The slab was started in the crystal's magnetic order, and no other was tried at the face.", "The surface stress is rough: in our test on one face of a metal, it went from 0.8 to 1.9 N/m with the mesh and the thickness.", "The moments are sizes, for each element's outermost atoms, however deep those lie. Each is within a sphere whose radius is about 0.4 of its atom's shortest bond, so a change in that bond at the face changes the value by that alone.", "The cut breaks 27.0 V–Pt (2.74 Å), 13.5 Pt–Pt (2.74 Å) and 13.5 V–V (2.75 Å) bonds per nm², for the two new faces together.", "The slab is bare and stoichiometric. A learned potential (PET-OMat) chose its cut and starting positions, from which r²SCAN relaxed it. A reconstruction may have been missed, and no other thickness was tried.", "The values leave out spin–orbit coupling.", "The remaining notes are on the crystal's structure and ground state.", "r²SCAN puts the magnetic metals Cr, Fe and Co too low in energy beside many of their compounds, so one that has been made can seem unstable, most of all where that element is among its competing phases.", "r²SCAN can give a metal moments that are too large, or that the real one lacks, and can choose the wrong order.", "r²SCAN's large moments on V made several metals' volumes over 5% too large in our tests."], "values": {"surface_energy_J_per_m2": 2.5, "work_function_eV": 4.63, "tensile_surface_stress_averaged_over_directions_N_per_m": 2.6, "outer_atoms_move_out_from_slab_middle_A": {"V": 0.03, "Pt": -0.05}, "moment_within_spheres_of_topmost_atoms_μB": {"V": 2.31, "Fe": 3.17}, "their_moment_within_spheres_in_the_crystal_μB": {"V": 1.76, "Fe": 3.15}}, "structure": {"cell": {"a": 3.859, "b": 11.538, "c": 3.834}, "sites": [["V", "4i", 0, 0.3348, 0], ["Fe", "2a", 0, 0, 0], ["Pt", "2c", 0.5, 0, 0.5], ["Pt", "4j", 0, 0.1657, 0.5]], "relaxed_in": "r²SCAN", "starting_structure": "a calculated one from the Alexandria database", "slab": {"atoms": 12, "thickness_A": 11.5, "surface_cell": {"a": 3.86, "b": 3.83, "gamma": 90.0}}}, "ground_state": {"method": "r²SCAN", "program": "dft", "energy_above_hull_meV_per_atom": 29, "magnetic_order": "antiferromagnetic"}, "run_times": {"this_property": ["The learned potential PET-OMat, first guess at the structure, which DFT may not use (12 atoms): 9 s on 4 vCPUs (AMD EPYC).", "The learned potential PET-OMat, screening and relaxations of candidate slabs, 3 runs (at most 96 atoms): from 27 s (1 face) to 2.0 min (13 faces) on 16 vCPUs (AMD EPYC), summing to 3.0 min.", "r²SCAN relaxation in a fixed cell, 3 runs (spin-polarised, cell with vacuum, 5 steps): from 25 s (12 atoms, 100 k-points) to 6.1 min (36 atoms, 40 k-points) on 16 vCPUs, summing to 12 min.", "r²SCAN single point, 6 runs (spin-polarised): from 19 s (12 atoms, 1,190 k-points) to 4.1 min (60 atoms, 40 k-points, cell with vacuum) on 16 vCPUs, summing to 12 min.", "Together these used 7.1 vCPU-hours.", "These runs were for 3 cuts of its faces together."]}}